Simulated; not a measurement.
{"formula": "BaSrCa2S4", "space_group": "Imma", "property": "refractive index and optical absorption", "method": {"name": "r²SCAN+rVV10 by independent particles, moved to HSE06's gap, without excitons, local fields, phonons or spin–orbit coupling", "program": "dft", "known_error": "In our tests on 54 crystals with direct gaps over 1.2 eV, it missed the refractive index measured below the gap by 3% on average, while Abbe numbers were about a quarter too high, and absorption near the edge was often only half the measured."}, "notes": ["The onsets share the error of HSE06's gap. In our tests on 150 semiconductors to which it gave 1 to 4 eV, HSE06 missed the measured gap by 0.3 eV on average, and was up to about 1 eV too narrow in ionic ones.", "The remaining notes are on the crystal's structure and ground state.", "The gap in r²SCAN+rVV10 is typically 20 to 30% too narrow, by our tests."], "structure": {"cell": {"a": 8.392, "b": 8.426, "c": 11.894}, "sites": [["Ba", "4c", 0.25, 0.25, 0.25], ["Sr", "4a", 0, 0, 0], ["Ca", "4b", 0, 0, 0.5], ["Ca", "4d", 0.25, 0.25, 0.75], ["S", "8h", 0, 0.019, 0.7455], ["S", "8i", 0.2414, 0.25, 0.5092]], "relaxed_in": "r²SCAN+rVV10", "starting_structure": "a calculated one from the Alexandria database"}, "values": {"refractive_index_at_long_wavelengths": 2.13, "electronic_permittivity": 4.52, "refractive_index_at_589_nm": 2.21, "refractive_index_at_589_nm_by_polarisation": {"along a": 2.21, "along b": 2.22, "along c": 2.21}, "birefringence_at_long_wavelengths": 0.005, "birefringence_at_589_nm": 0.007, "abbe_number": 17, "onset_of_direct_absorption_at_1_per_μm_eV": 3.69, "onset_above_band_gap_eV": 0.57, "onset_of_direct_absorption_at_10_per_μm_eV": 3.9, "direct_absorption_at_589_nm_per_μm": 0, "efficiency_of_an_ideal_solar_cell_0.5_μm_thick_by_direct_absorption_percent": 1.0}, "ground_state": {"method": "r²SCAN+rVV10", "program": "dft", "energy_above_hull_meV_per_atom": 42, "magnetic_order": "none"}, "notes_on_the_results": {"notes": ["Every transition is moved up by 0.62 eV, which makes the least direct gap 3.12 eV, as in HSE06. That is also its band gap.", "The transition across r²SCAN+rVV10's least direct gap, at Γ, is weak: its Kane energy 2|p|²/m is 0.07 eV, as a mean over polarisations (0.00 along a, 0.21 along b and 0.00 along c). The first transition at that point whose mean Kane energy is 1 eV or more lies 0.60 eV higher.", "Direct absorption that is under 1 per μm, but can still matter in a thick piece, begins at the least direct gap of 3.12 eV.", "The polarisations' onsets lie close together: their spread, from where one reaches 1 per μm to where all do, is 0.04 eV.", "Up to 10 eV, the mean ε₂, smoothed, has a peak of 7.2 at 7.4 eV.", "Sunlight (AM1.5G) offers 1.3 mA/cm² above the band gap of 3.12 eV, of which a film 500 nm thick on a mirror, with no reflection at its front, absorbs 0.4. With only the radiative loss of a perfect absorber with that gap, a film's efficiency would be 1.0%."]}, "run_times": {"this_property": ["HSE06 single point with band energies (16 atoms, 3×3×3 k-mesh, bands at 4 k-points): 33 s on 16 vCPUs (AMD EPYC).", "r²SCAN+rVV10 single point with independent-particle optics, 2 runs (16 atoms, 48 k-points): 40 s (1 k-point for the optics, 73 empty bands) and 8.1 min (116 empty bands) on 4 vCPUs (AMD EPYC).", "Together these used 44 vCPU-minutes."]}}